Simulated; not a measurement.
{"formula": "CaTb5Al3", "space_group": "P6_3/mcm", "property": "relaxed structure and formation energy", "method": {"name": "r²SCAN", "program": "our DFT code", "known_error": "On compounds of trivalent lanthanides with 4f in the core in our tests, it missed measured volumes by 1.5% and five formation enthalpies by 0.1 eV per atom on average. Its competing phases and elements may have used any of our builds. Put on one zero, their energies agreed within 0.13 meV per atom in nine of ten, but about one magnetic run in fifty ended in another state."}, "notes": ["A learned potential took the relaxation's first steps, and DFT finished it. No distortion of lower symmetry was looked for, except any that an order of spins or orbitals brings, so the crystal may be unstable against one.", "The hull is built from a list of measured and predicted phases of these elements, in the same method. Most of those were relaxed by a learned potential and then loosely by DFT, which in a few left the potential's cell as it was.", "The states at the Fermi level are averaged over about 0.1 eV.", "A label such as Tb1 counts that element's sites, in the structure's order.", "Our list of phases has no other structure of this formula, so none was compared.", "Tb is calculated as trivalent, with its 4f electrons held in the core, so their moment and levels are left out. Its PAW file is pslibrary's, regenerated with an added f projector that was set by agreement with VASP."], "values": {"formation_energy_eV_per_atom": -0.312, "energy_above_hull_meV_per_atom": 19, "band_gap_eV": 0.0, "states_at_fermi_level_per_eV_per_atom": 0.82, "unenhanced_sommerfeld_coefficient_mJ_per_K2_per_mol_of_atoms": 1.93, "density_g_per_cm3": 6.34, "volume_Å3_per_atom": 26.66, "magnetic_order_without_4f_moments": "none", "dimensions_of_bonding": 3, "is_polar": false, "nearest_neighbours_Å": {"Tb–Al": 3.01, "Ca–Ca": 3.34, "Tb–Tb": 3.34}, "neighbours": {"Ca": "2 Ca at 3.34 Å, 6 Tb at 3.45 Å and 6 Al at 3.50 Å", "Tb1": "8 Tb (2 at 3.34 and 6 at 3.47 Å) and 6 Al at 3.45 Å", "Tb2": "5 Al (1 at 3.01, 2 at 3.05 and 2 at 3.34 Å), 2 Ca at 3.45 Å and 4 Tb at 3.47 Å", "Al": "9 Tb at 3.01 to 3.45 Å and 2 Ca at 3.50 Å"}, "lowest_mixture_of_other_formulas": [{"formula": "Tb2Al", "space_group": "Pnma", "share_of_atoms": 0.667, "formation_energy_eV_per_atom": -0.336, "structure_is_from": "the Materials Project"}, {"formula": "TbAl", "space_group": "Pbcm", "share_of_atoms": 0.222, "formation_energy_eV_per_atom": -0.481, "structure_is_from": "the Materials Project"}, {"formula": "Ca", "share_of_atoms": 0.111}], "energy_above_that_mixture_meV_per_atom": 19}, "structure": {"cell": {"a": 9.113, "c": 6.673}, "sites": [["Ca", "2b", 0, 0, 0], ["Tb", "4d", "1/3", "2/3", 0], ["Tb", "6g", 0.3314, 0, 0.25], ["Al", "6g", 0.662, 0, 0.25]], "relaxed_in": "r²SCAN", "before_relaxation": {"source": "a calculated one from the Alexandria database", "space_group": "P6_3/mcm", "cell": {"a": 9.146, "c": 6.673}, "sites": [["Ca", "2b", 0, 0, 0], ["Tb", "4d", "1/3", "2/3", 0], ["Tb", "6g", 0.3325, 0, 0.25], ["Al", "6g", 0.663, 0, 0.25]]}}, "notes_on_the_results": {"notes": ["The formation energy is relative to fcc Ca, hcp Tb (with weak ferromagnetic 5d moments in r²SCAN; another order or stacking of that metal may lie slightly lower) and fcc Al.", "Formation energies here have false steps from one lanthanide to the next. The energy above the hull mostly cancels these steps. These calculations overstate the lanthanides' contraction.", "No lower state came from starting with parallel or opposed spins.", "In r²SCAN the crystal came out without moments, but a metal with much Tb can have a lower state with weak 5d moments, as the element has. Its formation energy, and any height above the hull, would then be slightly too high."]}, "run_times": {"relaxation_and_ground_state": ["The learned potential PET-OMat, first guess at the structure, which DFT may not use (18 atoms): 10 s on 4 vCPUs (Intel Xeon).", "Our DFT code, r²SCAN single point, 2 runs (18 atoms): 42 s (96 k-points, light settings) and 51 s (36 k-points, spin-polarised) on 4 vCPUs (Intel Xeon).", "Our DFT code, r²SCAN single point, 9 runs: from 7 s (18 atoms, 96 k-points, spin-polarised, light settings) to 2.3 min (36 atoms, 48 k-points, spin-polarised, light settings) on 16 vCPUs, summing to 5.5 min.", "Our DFT code, r²SCAN relaxation (18 atoms, 96 k-points, 4 steps): 16 s on 16 vCPUs (Intel Xeon).", "Our DFT code, r²SCAN single point with band energies (18 atoms, 150 k-points, bands at 68 k-points): 24 s on 16 vCPUs (Intel Xeon).", "Together these used 1.8 vCPU-hours."]}}